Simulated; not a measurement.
{"formula": "KCu2CrCl8", "space_group": "P-1", "property": "magnetic ground state among collinear orders", "method": {"name": "r²SCAN+U+rVV10 (U = 3 eV on Cu and 1 eV on Cr)", "program": "dft", "known_error": "On oxides and halides with a U in our tests, it told rightly whether a magnet has a net moment or is an antiferromagnet in 158 of 184, missed measured ordered moments by 0.3 μB on average, and gave an order to 10 of 11 that really have none. Its competing phases and elements may have used any of our builds. Put on one zero, their energies agreed within 0.13 meV per atom in nine of ten, but about one magnetic run in fifty ended in another state."}, "notes": ["The moments are spins alone, and a site's is that within a sphere whose radius is about 0.4 of its atom's shortest bond.", "A label such as Cl2 counts that element's sites, in the structure's order.", "In our tests on five chlorides and bromides, the gap in r²SCAN with a U was up to 1.5 eV too narrow."], "caution": "Some of these results are doubtful; see the notes after them.", "values": {"magnetic_order": "antiferromagnetic", "kind_of_order_is_decided_in_this_method": true, "net_moment_μB_per_formula_unit": 0.0, "site_moments_μB": {"Cu": [0.59, -0.59], "Cr": [2.73, -2.73], "Cl2": [0.1, -0.1], "Cl3": [0.1, -0.1], "Cl4": [0.16, -0.16]}, "list_of_orders": [{"order": "the ground state's order (spins opposed in all of the Cr–Cu pairs at 3.21 Å, none of the Cu–Cu pairs at 3.37 Å, none of the Cr–Cu pairs at 4.42 Å and all of the Cu–Cu pairs at 6.32 Å)", "energy_meV_per_magnetic_atom": -3.6}, {"order": "spins opposed in all of the Cr–Cu pairs at 3.21 Å, none of the Cu–Cu pairs at 3.37 Å, all of the Cr–Cu pairs at 4.42 Å and all of the Cu–Cu pairs at 6.32 Å", "energy_meV_per_magnetic_atom": -3.5}, {"order": "spins opposed in all of the Cr–Cu pairs at 3.21 Å, none of the Cu–Cu pairs at 3.37 Å, none of the Cr–Cu pairs at 4.42 Å and none of the Cu–Cu pairs at 6.32 Å", "energy_meV_per_magnetic_atom": -2.0}, {"order": "Cr opposed to Cu (spins opposed in all of the Cr–Cu pairs at 3.21 Å, none of the Cu–Cu pairs at 3.37 Å, all of the Cr–Cu pairs at 4.42 Å and none of the Cu–Cu pairs at 6.32 Å)", "energy_meV_per_magnetic_atom": -1.9}, {"order": "parallel spins", "energy_meV_per_magnetic_atom": 0}]}, "structure": {"cell": {"a": 5.87, "b": 6.396, "c": 8.234, "alpha": 71.1, "beta": 80.51, "gamma": 85.47}, "sites": [["K", "1a", 0, 0, 0], ["Cu", "2i", 0.4337, 0.4934, 0.2085], ["Cr", "1g", 0, 0.5, 0.5], ["Cl", "2i", 0.1396, 0.4947, 0.7557], ["Cl", "2i", 0.2763, 0.23, 0.4568], ["Cl", "2i", 0.2722, 0.7594, 0.3275], ["Cl", "2i", 0.4942, 0.7588, 0.9388]], "relaxed_in": "r²SCAN+U+rVV10 (U = 3 eV on Cu and 1 eV on Cr)", "starting_structure": "a calculated one from the Alexandria database"}, "ground_state": {"method": "r²SCAN+U+rVV10", "program": "dft", "energy_above_hull_meV_per_atom": 36}, "notes_on_the_results": {"notes": ["By their coarse meshes of k-points, the list's energies can be several meV off.", "Spins are opposed in all of the Cr–Cu pairs at 3.21 Å and in none of the Cu–Cu pairs at 3.37 Å. The spins form (−1 1 1) layers 1.0 to 1.8 Å apart, three up and three down.", "This is the lowest state found from 17 collinear starts. The list's distances and energies, per Cu or Cr atom, are from rougher runs with fewer k-points, on the structure relaxed from parallel spins. With the full k-points, and relaxed only where that promised a gain, this state lies 3.6 meV per Cu or Cr atom below parallel spins. Relaxing this order promised next to no gain, so its structure is the one to which the parallel start relaxed. The list leaves out further states, from −1.5 up.", "The electrons with a U may settle in several states, and this is the lowest that a search found in this cell."]}}